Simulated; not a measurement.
{"series": "A free film of antipolar orthorhombic (Pbca) Hf0.5Zr0.5O2 with (211) faces, at its crystal's own lattice, bare", "what_changes": "the thickness", "about": "These values are gathered from the members' own records, and the series may have further members that aren't given here. A pair of members is compared in the methods that have both. The methods disagree on it if two put it in opposite orders, each by more than any stated margin, and it's otherwise too close to tell if one is within that margin. Signs are counted likewise. A percentage is null where the mean size is within the margin. Agreement between methods doesn't show that they're right.", "quantities": [{"quantity": "the mean surface energy of its two faces, in J/m²", "methods_and_checks": ["Single points, in VASP unless another code is named, on r²SCAN+rVV10 structures that the learned potential PET-MAD searched, at 0 K with static nuclei. One-shot HSE06 is HSE06's energy and levels on r²SCAN+rVV10's orbitals, without self-consistency. r²SCAN+rVV10's bare surface energies, as means over Wulff shapes, against 17 measured on oxides, nearly all by calorimetry on powders: 28% off on average (our mark is 25%), and 7 are too large in size; the changes between them are 79% off (mark 50%), and 37 of 49 go the right way. This missed our marks. The measurements disagree too: monoclinic ZrO2 has 3.45 J/m² by its heat of solution (Radha et al., 2009), and 1.93 by that of adsorbing water (Drazin and Castro, 2015). r²SCAN+rVV10's shifts of the outer atoms, against 18 from diffraction on TiO2, Al2O3, MgO and ZnO: 64% off on average (our mark is 40%), and 12 are too large in size; 16 of 18 have the right sign. This missed our marks. A search with twice the effort, from another seed, found a lower form, by over 0.02 J/m², in 0 of 40 bare films that keep their phase. The largest gain was 0.00 J/m², or 0% of their mean surface energy. The records give the forms so found, but a film with no such start may have missed as much."], "members": [{"member": "2 layers", "note": "A film that we count as having left this phase is 0.06 J/m² lower in r²SCAN+rVV10.", "r²SCAN+rVV10": 1.539, "r²SCAN": 1.303, "PBEsol": 1.24, "LDA": 1.484, "one-shot HSE06": 1.191}, {"member": "3 layers", "r²SCAN+rVV10": 1.558, "r²SCAN": 1.311, "PBEsol": 1.247, "LDA": 1.492, "one-shot HSE06": 1.197}, {"member": "4 layers", "r²SCAN+rVV10": 1.557, "r²SCAN": 1.306, "PBEsol": 1.243, "LDA": 1.49, "one-shot HSE06": 1.192, "PBEsol in Quantum ESPRESSO": 1.258}, {"member": "5 layers", "r²SCAN+rVV10": 1.558, "r²SCAN": 1.306, "PBEsol": 1.243, "LDA": 1.489, "one-shot HSE06": 1.192}], "agreement": {"margin": 0.02, "all methods": {"on_each_member's_sign": {"agree": 4, "disagree": 0}, "on_each_pair's_order": {"agree": 0, "disagree": 0, "too_close_to_tell": 6}}, "r²SCAN against r²SCAN+rVV10": {"on_each_member's_sign": {"agree": 4, "disagree": 0}, "on_each_pair's_order": {"agree": 0, "disagree": 0, "too_close_to_tell": 6}, "mean_difference": -0.246, "mean_absolute_difference_as_percent_of_the_mean_size": 15.9, "mean_absolute_difference_in_changes_between_members_as_percent_of_their_mean_size": null}, "PBEsol against r²SCAN+rVV10": {"on_each_member's_sign": {"agree": 4, "disagree": 0}, "on_each_pair's_order": {"agree": 0, "disagree": 0, "too_close_to_tell": 6}, "mean_difference": -0.31, "mean_absolute_difference_as_percent_of_the_mean_size": 19.9, "mean_absolute_difference_in_changes_between_members_as_percent_of_their_mean_size": null}, "LDA against r²SCAN+rVV10": {"on_each_member's_sign": {"agree": 4, "disagree": 0}, "on_each_pair's_order": {"agree": 0, "disagree": 0, "too_close_to_tell": 6}, "mean_difference": -0.0642, "mean_absolute_difference_as_percent_of_the_mean_size": 4.1, "mean_absolute_difference_in_changes_between_members_as_percent_of_their_mean_size": null}, "one-shot HSE06 against r²SCAN+rVV10": {"on_each_member's_sign": {"agree": 4, "disagree": 0}, "on_each_pair's_order": {"agree": 0, "disagree": 0, "too_close_to_tell": 6}, "mean_difference": -0.36, "mean_absolute_difference_as_percent_of_the_mean_size": 23.2, "mean_absolute_difference_in_changes_between_members_as_percent_of_their_mean_size": null}}}, {"quantity": "the film's energy over the compound's usual crystal, in meV per cation", "methods_and_checks": ["Single points, in VASP unless another code is named, on r²SCAN+rVV10 structures that the learned potential PET-MAD searched, at 0 K with static nuclei. One-shot HSE06 is HSE06's energy and levels on r²SCAN+rVV10's orbitals, without self-consistency. r²SCAN+rVV10's bare surface energies, as means over Wulff shapes, against 17 measured on oxides, nearly all by calorimetry on powders: 28% off on average (our mark is 25%), and 7 are too large in size; the changes between them are 79% off (mark 50%), and 37 of 49 go the right way. This missed our marks. The measurements disagree too: monoclinic ZrO2 has 3.45 J/m² by its heat of solution (Radha et al., 2009), and 1.93 by that of adsorbing water (Drazin and Castro, 2015). r²SCAN+rVV10's shifts of the outer atoms, against 18 from diffraction on TiO2, Al2O3, MgO and ZnO: 64% off on average (our mark is 40%), and 12 are too large in size; 16 of 18 have the right sign. This missed our marks. A search with twice the effort, from another seed, found a lower form, by over 0.02 J/m², in 0 of 40 bare films that keep their phase. The largest gain was 0.00 J/m², or 0% of their mean surface energy. The records give the forms so found, but a film with no such start may have missed as much."], "members": [{"member": "2 layers", "note": "A film that we count as having left this phase is 0.06 J/m² lower in r²SCAN+rVV10.", "r²SCAN+rVV10": 1105.0, "r²SCAN": 958.4, "PBEsol": 914.1, "LDA": 1071.8, "one-shot HSE06": 893.2}, {"member": "3 layers", "r²SCAN+rVV10": 752.8, "r²SCAN": 656.3, "PBEsol": 626.1, "LDA": 727.4, "one-shot HSE06": 616.6}, {"member": "4 layers", "r²SCAN+rVV10": 569.7, "r²SCAN": 500.8, "PBEsol": 478.6, "LDA": 551.5, "one-shot HSE06": 474.4}, {"member": "5 layers", "r²SCAN+rVV10": 460.3, "r²SCAN": 408.8, "PBEsol": 391.0, "LDA": 446.2, "one-shot HSE06": 390.5}], "agreement": {"margin": 3.0, "all methods": {"on_each_member's_sign": {"agree": 4, "disagree": 0}, "on_each_pair's_order": {"agree": 6, "disagree": 0}}, "r²SCAN against r²SCAN+rVV10": {"on_each_member's_sign": {"agree": 4, "disagree": 0}, "on_each_pair's_order": {"agree": 6, "disagree": 0}, "mean_difference": -90.9, "mean_absolute_difference_as_percent_of_the_mean_size": 12.6, "mean_absolute_difference_in_changes_between_members_as_percent_of_their_mean_size": 14.8}, "PBEsol against r²SCAN+rVV10": {"on_each_member's_sign": {"agree": 4, "disagree": 0}, "on_each_pair's_order": {"agree": 6, "disagree": 0}, "mean_difference": -119.0, "mean_absolute_difference_as_percent_of_the_mean_size": 16.6, "mean_absolute_difference_in_changes_between_members_as_percent_of_their_mean_size": 18.9}, "LDA against r²SCAN+rVV10": {"on_each_member's_sign": {"agree": 4, "disagree": 0}, "on_each_pair's_order": {"agree": 6, "disagree": 0}, "mean_difference": -22.7, "mean_absolute_difference_as_percent_of_the_mean_size": 3.1, "mean_absolute_difference_in_changes_between_members_as_percent_of_their_mean_size": 3.0}, "one-shot HSE06 against r²SCAN+rVV10": {"on_each_member's_sign": {"agree": 4, "disagree": 0}, "on_each_pair's_order": {"agree": 6, "disagree": 0}, "mean_difference": -128.0, "mean_absolute_difference_as_percent_of_the_mean_size": 17.8, "mean_absolute_difference_in_changes_between_members_as_percent_of_their_mean_size": 22.1}}}, {"quantity": "the film's gap, in eV", "methods_and_checks": ["Single points, in VASP unless another code is named, on r²SCAN+rVV10 structures that the learned potential PET-MAD searched, at 0 K with static nuclei. One-shot HSE06 is HSE06's energy and levels on r²SCAN+rVV10's orbitals, without self-consistency. The crystals' ionisation energies in HSE06, one-shot or self-consistent, against 9 from photoemission on oxides and GaN: 7% off on average (our mark is 10%), and 3 are too large in size; the changes between them are 71% off (mark 50%), and 24 of 27 go the right way. This missed our marks. A search with twice the effort, from another seed, found a lower form, by over 0.02 J/m², in 0 of 40 bare films that keep their phase. The largest gain was 0.00 J/m², or 0% of their mean surface energy. The records give the forms so found, but a film with no such start may have missed as much. One-shot gaps are wider than self-consistent ones by 10% in TiO2, 32% in CeO2, and within 5% of them in our other compounds that had both."], "members": [{"member": "2 layers", "note": "A film that we count as having left this phase is 0.06 J/m² lower in r²SCAN+rVV10.", "r²SCAN+rVV10": 4.08, "one-shot HSE06": 5.29}, {"member": "3 layers", "r²SCAN+rVV10": 4.04, "one-shot HSE06": 5.24}, {"member": "4 layers", "r²SCAN+rVV10": 4.1, "one-shot HSE06": 5.31}, {"member": "5 layers", "r²SCAN+rVV10": 4.08, "one-shot HSE06": 5.29}], "agreement": {"margin": 0.05, "one-shot HSE06 against r²SCAN+rVV10": {"on_each_member's_sign": {"agree": 4, "disagree": 0}, "on_each_pair's_order": {"agree": 1, "disagree": 0, "too_close_to_tell": 5}, "mean_difference": 1.21, "mean_absolute_difference_as_percent_of_the_mean_size": 29.6, "mean_absolute_difference_in_changes_between_members_as_percent_of_their_mean_size": null}}}, {"quantity": "the crystal's ionisation energy through the film's faces, as their mean, in eV", "methods_and_checks": ["Single points, in VASP unless another code is named, on r²SCAN+rVV10 structures that the learned potential PET-MAD searched, at 0 K with static nuclei. One-shot HSE06 is HSE06's energy and levels on r²SCAN+rVV10's orbitals, without self-consistency. The crystals' ionisation energies in HSE06, one-shot or self-consistent, against 9 from photoemission on oxides and GaN: 7% off on average (our mark is 10%), and 3 are too large in size; the changes between them are 71% off (mark 50%), and 24 of 27 go the right way. This missed our marks. A search with twice the effort, from another seed, found a lower form, by over 0.02 J/m², in 0 of 40 bare films that keep their phase. The largest gain was 0.00 J/m², or 0% of their mean surface energy. The records give the forms so found, but a film with no such start may have missed as much. One-shot gaps are wider than self-consistent ones by 10% in TiO2, 32% in CeO2, and within 5% of them in our other compounds that had both."], "members": [{"member": "2 layers", "note": "A film that we count as having left this phase is 0.06 J/m² lower in r²SCAN+rVV10.", "r²SCAN+rVV10": 7.37, "one-shot HSE06": 8.13}, {"member": "3 layers", "r²SCAN+rVV10": 7.49, "one-shot HSE06": 8.24}, {"member": "4 layers", "r²SCAN+rVV10": 7.5, "one-shot HSE06": 8.25}, {"member": "5 layers", "r²SCAN+rVV10": 7.49, "one-shot HSE06": 8.25}], "agreement": {"margin": 0.05, "one-shot HSE06 against r²SCAN+rVV10": {"on_each_member's_sign": {"agree": 4, "disagree": 0}, "on_each_pair's_order": {"agree": 3, "disagree": 0, "too_close_to_tell": 3}, "mean_difference": 0.755, "mean_absolute_difference_as_percent_of_the_mean_size": 10.1, "mean_absolute_difference_in_changes_between_members_as_percent_of_their_mean_size": 10.3}}}, {"quantity": "the mean surface stress, in N/m", "methods_and_checks": ["Single points, in VASP unless another code is named, on r²SCAN+rVV10 structures that the learned potential PET-MAD searched, at 0 K with static nuclei. One-shot HSE06 is HSE06's energy and levels on r²SCAN+rVV10's orbitals, without self-consistency. It hasn't been checked against measurements. A search with twice the effort, from another seed, found a lower form, by over 0.02 J/m², in 0 of 40 bare films that keep their phase. The largest gain was 0.00 J/m², or 0% of their mean surface energy. The records give the forms so found, but a film with no such start may have missed as much."], "members": [{"member": "2 layers", "note": "A film that we count as having left this phase is 0.06 J/m² lower in r²SCAN+rVV10.", "r²SCAN+rVV10": 3.81}, {"member": "3 layers", "r²SCAN+rVV10": 3.79}, {"member": "4 layers", "r²SCAN+rVV10": 3.84}, {"member": "5 layers", "r²SCAN+rVV10": 3.81}]}]}